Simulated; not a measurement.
{"formula": "Li2TaNbRu2Si2", "space_group": "P-4m2", "property": "relaxed structure and formation energy", "method": {"name": "r²SCAN", "program": "dft", "known_error": "On alloys and other crystals with few anions or none in our tests, it missed measured formation enthalpies by 0.05 eV per atom and volumes by 1.5% on average. Its competing phases and elements may have used any of our builds. Put on one zero, their energies agreed within 0.13 meV per atom in nine of ten, but about one magnetic run in fifty ended in another state."}, "notes": ["A learned potential took the relaxation's first steps, and DFT finished it. No distortion of lower symmetry was looked for, except any that an order of spins or orbitals brings, so the crystal may be unstable against one.", "The values with spin–orbit coupling rest on a further run, with no atom moved. All the others leave it out.", "The hull is built from a list of measured and predicted phases of these elements, in the same method. Most of those were relaxed by a learned potential and then loosely by DFT, which in a few left the potential's cell as it was.", "In our tests the cohesive energies of 22 transition metals missed by 0.4 eV per atom on average, and a compound carries its elements' errors in proportion.", "A label such as Si1 counts that element's sites, in the structure's order.", "Our list of phases has no other structure of this formula, so none was compared.", "In an intermetallic compound, boride, carbide or silicide of a transition metal, the gap in r²SCAN can be too wide as well as too narrow."], "caution": "Some of these results are doubtful; see the notes after them.", "structure": {"cell": {"a": 4.25, "c": 6.013}, "sites": [["Li", "2g", 0, 0.5, 0.2512], ["Ta", "1a", 0, 0, 0], ["Nb", "1c", 0.5, 0.5, 0.5], ["Ru", "2g", 0, 0.5, 0.7506], ["Si", "1b", 0.5, 0.5, 0], ["Si", "1d", 0, 0, 0.5]], "relaxed_in": "r²SCAN", "before_relaxation": {"source": "a calculated one from the Open Quantum Materials Database", "space_group": "P-4m2", "cell": {"a": 4.27, "c": 6.038}, "sites": [["Li", "2g", 0, 0.5, 0.2503], ["Ta", "1a", 0, 0, 0], ["Nb", "1c", 0.5, 0.5, 0.5], ["Ru", "2g", 0, 0.5, 0.7509], ["Si", "1b", 0.5, 0.5, 0], ["Si", "1d", 0, 0, 0.5]]}}, "values": {"formation_energy_eV_per_atom": -0.559, "energy_above_hull_meV_per_atom": 0, "cohesive_energy_eV_per_atom": 5.49, "band_gap_eV": 0.49, "gap_is_direct": false, "least_direct_gap_eV": 1.66, "density_g_per_cm3": 8.35, "volume_Å3_per_atom": 13.58, "magnetic_order": "none", "formation_energy_with_spin_orbit_eV_per_atom": -0.559, "band_gap_with_spin_orbit_eV": 0.48, "least_direct_gap_with_spin_orbit_eV": 1.66, "dimensions_of_bonding": 3, "is_polar": false, "nearest_neighbours_Å": {"Li–Nb": 2.6, "Li–Si": 2.6, "Ru–Si": 2.6, "Ta–Ru": 2.6}, "neighbours": {"Li": "2 Nb at 2.60 Å, 4 Si (2 at 2.60 and 2 at 2.61 Å), 2 Ta at 2.61 Å and 6 Ru (1 at 3.00 and 5 at 3.01 Å)", "Ta": "4 Ru at 2.60 Å, 4 Li at 2.61 Å and 6 Si at 3.01 Å", "Nb": "4 Li at 2.60 Å, 4 Ru at 2.61 Å and 6 Si at 3.01 Å", "Ru": "2 Ta at 2.60 Å, 4 Si (2 at 2.60 and 2 at 2.61 Å), 2 Nb at 2.61 Å and 6 Li (1 at 3.00 and 5 at 3.01 Å)", "Si1": "4 Ru at 2.60 Å, 4 Li at 2.61 Å, 4 Ta at 3.01 Å and 2 Nb at 3.01 Å", "Si2": "4 Li at 2.60 Å, 4 Ru at 2.61 Å, 4 Nb at 3.01 Å and 2 Ta at 3.01 Å"}, "lowest_mixture_of_other_formulas": [{"formula": "Li2RuSi", "space_group": "P4/nmm", "share_of_atoms": 0.474, "formation_energy_eV_per_atom": -0.466, "structure_is_from": "our own calculations"}, {"formula": "TaNb4Si3", "space_group": "I4/mcm", "share_of_atoms": 0.21, "formation_energy_eV_per_atom": -0.736, "structure_is_from": "our own calculations"}, {"formula": "LiTa5Ru6", "space_group": "Immm", "share_of_atoms": 0.158, "formation_energy_eV_per_atom": -0.423, "structure_is_from": "Alexandria"}, {"formula": "TaRuSi", "space_group": "Pnma", "share_of_atoms": 0.099, "formation_energy_eV_per_atom": -0.709, "structure_is_by_analogy": true}, {"formula": "NbRuSi", "space_group": "Pnma", "share_of_atoms": 0.059, "formation_energy_eV_per_atom": -0.732, "structure_is_by_analogy": true}], "energy_above_that_mixture_meV_per_atom": -4}, "notes_on_the_results": {"notes": ["With a gap as narrow as this crystal's, r²SCAN can put the wrong valley lowest, as it does in Ge.", "The formation energy is relative to bcc Li, bcc Ta, bcc Nb, hcp Ru and diamond Si.", "No moments survive from a start with parallel spins.", "The band gap is indirect, from R to M. The least direct gap lies at Γ."]}, "run_times": {"relaxation_and_ground_state": ["The learned potential PET-MAD, first guess at the structure, which DFT may not use (8 atoms): 14 s on 4 vCPUs (Intel Xeon).", "r²SCAN single point, 4 runs (8 atoms): from 8 s (96 k-points) to 21 s (432 k-points) on 4 vCPUs (Intel Xeon), summing to 63 s.", "r²SCAN relaxation (8 atoms, 245 k-points, 5 steps): 21 s on 4 vCPUs (Intel Xeon).", "r²SCAN single point with band energies, 3 runs (8 atoms, 192 k-points): from 14 s (bands at 7 k-points) to 28 s (bands at 124 k-points) on 4 vCPUs (Intel Xeon), summing to 60 s.", "r²SCAN+SOC single point with band energies (8 atoms, 96 k-points, bands at 10 k-points): 21 s on 4 vCPUs (Intel Xeon).", "Together these used 12 vCPU-minutes."]}}